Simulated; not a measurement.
{"formula": "La6NiBi2", "space_group": "P-62m", "property": "orbital make-up of the electronic states", "method": {"name": "r²SCAN+rVV10, with Löwdin's projections of the states", "program": "our DFT code", "known_error": "In our tests on 61 crystals, our DFT code and VASP agreed within 0.05 eV on a centre and 1 point on a share nine times in ten, but another choice of orbitals often changes a share by 10 to 60% of itself, and typically moves a centre by 0.1 eV, or by 0.3 for an early metal's d and 0.7 for a metal's p."}, "notes": ["Our DFT code projects the states on free atoms' orbitals, made orthogonal by Löwdin's method, and our own script averages over energy, so counts and shares are approximate.", "A shell's centre is the mean energy of the middle 80% of its filled states, over all its element's atoms, and its marks are the means around their 10% and 90% points. Its count includes its share of the bonds, so a formally empty shell has one too.", "Energies are from the Fermi level, and states are counted down to −12 eV, or −17 for La 5d, Bi 6s and Bi 6p. A shell may have gaps between its marks, so its centre is a mean and needn't be a level. Weight in a distant band can pull a mark far out, and the centre too.", "Densities of states are of both spins, and are converged to about 5%, except beside narrow peaks and in dips. Those at the Fermi level are averaged over about 0.1 eV, so beside a steep edge they take in its tail.", "The rest of the states lies in shells that aren't named, such as most elements' outer s, or in no orbital, as between the atoms. Most metals' empty p shells aren't projected on, so their neighbours' counts and shares take in part of that weight.", "The d shell of La is wide enough to take in part of the neighbours' states, so its weight in the filled states and at the Fermi level can be too high.", "The f shell of La is empty in the free atom, so its count is mixed in from other states, and its weight in the filled states and at the Fermi level depends much on the projection.", "These states are calculated without spin–orbit coupling, which would split Bi 6p.", "The remaining notes are on the crystal's structure and ground state.", "r²SCAN+rVV10 can give a metal moments that are too large, or that the real one lacks, and can choose the wrong order."], "caution": "The crystal's structure or ground state is in some doubt; see the notes after the results.", "values": {"filled_shells": {"La 5d": {"electrons_per_atom": 2.3, "centre_eV": -1.52, "lower_mark_eV": -4.0, "upper_mark_eV": -0.3}, "La 4f": {"electrons_per_atom": 0.1, "centre_eV": -1.22, "lower_mark_eV": -2.8, "upper_mark_eV": -0.2}, "Ni 3d": {"electrons_per_atom": 8.8, "centre_eV": -1.93, "lower_mark_eV": -2.3, "upper_mark_eV": -1.4}, "Bi 6s": {"electrons_per_atom": 1.6, "centre_eV": -10.87, "lower_mark_eV": -11.1, "upper_mark_eV": -10.5}, "Bi 6p": {"electrons_per_atom": 3.5, "centre_eV": -2.53, "lower_mark_eV": -3.4, "upper_mark_eV": -1.2}}, "states_at_the_fermi_level_per_eV_per_atom": 0.77, "mean_states_per_eV_per_atom_in_ranges_from_the_fermi_level": {"−1.5 to 0 eV": 0.8, "−0.3 to 0 eV": 0.81, "0 to 0.3 eV": 1.03, "0 to 1.5 eV": 1.22}, "shares_at_the_fermi_level_percent": {"La 5d": 74, "La 4f": 7, "Ni 3d": 4, "Bi 6p": 3, "the rest": 11}, "states_at_the_fermi_level_per_eV_per_atom_of_its_element": {"La 5d": 0.86, "La 4f": 0.085, "Ni 3d": 0.26, "Bi 6s": 0.014, "Bi 6p": 0.11}}, "structure": {"cell": {"a": 8.818, "c": 4.243}, "sites": [["La", "3f", 0.4129, 0, 0], ["La", "3g", 0.7688, 0, 0.5], ["Ni", "1a", 0, 0, 0], ["Bi", "2d", "1/3", "2/3", 0.5]], "relaxed_in": "r²SCAN+rVV10", "starting_structure": "a calculated one from the Alexandria database"}, "ground_state": {"method": "r²SCAN+rVV10", "program": "our DFT code", "energy_above_hull_meV_per_atom": 40, "magnetic_order": "ferrimagnetic", "kind_of_order_is_decided_in_this_method": false}, "notes_on_the_results": {"notes": ["Within 1.5 eV of the Fermi level the density of states, per eV and atom and averaged over about 0.1 eV, is highest (2.13) at the upper end of that range. Within 1.5 eV of the Fermi level it is lowest (0.29) at −1.30 eV.", "The remaining notes are on the crystal's structure and ground state.", "The magnetic order is undecided, since the lowest states are too close to rank with confidence.", "In its magnetic order, a distortion strains the crystal by up to 0.4% and shifts atoms by up to 0.04 Å, which is averaged out in the structure that is given."]}, "run_times": {"this_property": ["Our DFT code, r²SCAN+rVV10 single point with density of states (9 atoms, 225 k-points, 1,296-point k-mesh for the density of states, spin-polarised): 4.7 min on 16 vCPUs (AMD EPYC)."]}}